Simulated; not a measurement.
{"formula": "HfTiZnAl", "space_group": "P4mm", "property": "relaxed structure and formation energy", "method": {"name": "r²SCAN", "program": "dft", "known_error": "On alloys and other crystals with few anions or none in our tests, it missed measured formation enthalpies by 0.05 eV per atom and volumes by 1.5% on average. Its competing phases and elements may have used any of our builds. Put on one zero, their energies agreed within 0.13 meV per atom in nine of ten, but about one magnetic run in fifty ended in another state."}, "notes": ["A learned potential took the relaxation's first steps, and DFT finished it. No distortion of lower symmetry was looked for, except any that an order of spins or orbitals brings, so the crystal may be unstable against one.", "The values with spin–orbit coupling rest on a further run, with no atom moved and the spins started along c. All the others leave it out.", "The hull is built from a list of measured and predicted phases of these elements, in the same method. Most of those were relaxed by a learned potential and then loosely by DFT, which in a few left the potential's cell as it was.", "In our tests the cohesive energies of 22 transition metals missed by 0.4 eV per atom on average, and a compound carries its elements' errors in proportion.", "The states at the Fermi level are averaged over about 0.1 eV.", "Our list of phases has no other structure of this formula, so none was compared.", "r²SCAN can give a metal moments that are too large, or that the real one lacks, and can choose the wrong order."], "caution": "Some of these results are doubtful; see the notes after them.", "structure": {"cell": {"a": 2.929, "c": 7.931}, "sites": [["Hf", "1a", 0, 0, 0], ["Ti", "1a", 0, 0, 0.4914], ["Zn", "1b", 0.5, 0.5, 0.2555], ["Al", "1b", 0.5, 0.5, 0.7375]], "relaxed_in": "r²SCAN", "before_relaxation": {"source": "a calculated one from the Alexandria database", "space_group": "P4mm", "cell": {"a": 2.934, "c": 7.976}, "sites": [["Hf", "1a", 0, 0, 0], ["Ti", "1a", 0, 0, 0.4957], ["Zn", "1b", 0.5, 0.5, 0.2588], ["Al", "1b", 0.5, 0.5, 0.7363]]}}, "values": {"formation_energy_eV_per_atom": -0.304, "energy_above_hull_meV_per_atom": 78, "cohesive_energy_eV_per_atom": 4.33, "band_gap_eV": 0.0, "states_at_fermi_level_per_eV_per_atom": 0.57, "unenhanced_sommerfeld_coefficient_mJ_per_K2_per_mol_of_atoms": 1.34, "density_g_per_cm3": 7.78, "volume_Å3_per_atom": 17.01, "magnetic_order": "ferromagnetic", "kind_of_order_is_decided_in_this_method": false, "net_moment_μB_per_formula_unit": 1.08, "formation_energy_with_spin_orbit_eV_per_atom": -0.303, "band_gap_with_spin_orbit_eV": 0.0, "states_at_fermi_level_with_spin_orbit_per_eV_per_atom": 0.58, "dimensions_of_bonding": 3, "is_polar": true, "nearest_neighbours_Å": {"Ti–Zn": 2.79, "Ti–Al": 2.85, "Hf–Zn": 2.9}, "neighbours": {"Hf": "4 Zn at 2.90 Å, 4 Hf at 2.93 Å and 4 Al at 2.94 Å [cuboctahedron]", "Ti": "4 Zn at 2.79 Å, 4 Al at 2.85 Å and 4 Ti at 2.93 Å [cuboctahedron]", "Zn": "4 Ti at 2.79 Å, 4 Hf at 2.90 Å and 4 Zn at 2.93 Å [cuboctahedron]", "Al": "4 Ti at 2.85 Å, 4 Al at 2.93 Å and 4 Hf at 2.94 Å [cuboctahedron]"}, "shortest_distances_of_other_pairs_Å": {"Zn–Al": 3.82, "Hf–Ti": 3.9}, "lowest_mixture_of_other_formulas": [{"formula": "Hf2Ti2Al3", "space_group": "P6/mmm", "share_of_atoms": 0.583, "formation_energy_eV_per_atom": -0.457, "structure_is_by_analogy": true}, {"formula": "HfZn2", "space_group": "Fd-3m", "share_of_atoms": 0.25, "formation_energy_eV_per_atom": -0.288, "structure_is_from": "the Materials Project"}, {"formula": "TiZn", "space_group": "P4/mmm", "share_of_atoms": 0.167, "formation_energy_eV_per_atom": -0.263, "structure_is_by_analogy": true}], "energy_above_that_mixture_meV_per_atom": 78}, "notes_on_the_results": {"notes": ["The formation energy is relative to hcp Hf, ω-Ti (lower in r²SCAN than its usual form), hcp Zn and fcc Al.", "The magnetic order is undecided, since the lowest states are too close to rank with confidence."]}, "run_times": {"relaxation_and_ground_state": ["The learned potential PET-MAD, first guess at the structure, which DFT may not use (4 atoms): 14 s on 4 vCPUs (AMD EPYC).", "r²SCAN single point, 11 runs: from 5 s (4 atoms, 432 k-points, light settings) to 21 s (8 atoms, 216 k-points, spin-polarised, light settings) on 4 vCPUs, summing to 2.4 min.", "r²SCAN single point, 4 runs (spin-polarised): from 19 s (16 atoms, 144 k-points, light settings) to 74 s (16 atoms, 768 k-points) on 16 vCPUs (AMD EPYC), summing to 2.3 min.", "r²SCAN relaxation (4 atoms, 588 k-points, spin-polarised, 5 steps): 20 s on 4 vCPUs (AMD EPYC).", "r²SCAN relaxation, 3 runs (spin-polarised): from 29 s (4 atoms, 3,072 k-points, 5 steps) to 87 s (16 atoms, 768 k-points, 4 steps) on 16 vCPUs (AMD EPYC), summing to 2.5 min.", "r²SCAN single point with band energies (4 atoms, 3,072 k-points, bands at 286 k-points, spin-polarised): 28 s on 16 vCPUs (AMD EPYC).", "r²SCAN single point with density of states (4 atoms, 2,000 k-points, spin-polarised): 40 s on 4 vCPUs (Intel Xeon).", "r²SCAN+SOC single point with density of states (4 atoms, 2,000 k-points): 34 s on 16 vCPUs (AMD EPYC).", "Together these used 1.8 vCPU-hours."]}}